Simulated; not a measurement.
{"formula": "TlCr5Se8", "space_group": "C2/m", "property": "the gap and the moments in a hybrid functional", "method": {"name": "a hybrid functional, starting from the crystal as relaxed in r²SCAN", "program": "dft", "settings": {"hybrid": "PBE0"}, "run_in": "PBE0", "as_run": ["The DFT code calculated the crystal as relaxed in r²SCAN, with no atom moved and in its magnetic order, in PBE0, which has 25% exact exchange at every range, with the rest of exchange and correlation from PBE."], "in_general": "Bands and any moments are made self-consistent in the hybrid from the ground state's magnetic order, with atoms held and without spin–orbit coupling. The less a crystal screens, the more exact exchange it needs. In our tests against 125 nonmagnetic solids' measured gaps, HSE06 was mostly nearer where PBE0 gave under 5 eV, which averaged 0.5 too wide. PBE0 was nearer above. Beyond 6.5 eV both fell short. The DFT code gives the levels and the moments, and our own scripts find the band edges among them.", "caveats": ["Spin–orbit coupling, which is left out, may narrow this gap. In our tests on 202 insulators with thallium, pooled over methods from PBE and r²SCAN to hybrids and G₀W₀, it took 0.15 eV off the gap in the median, and up to 1.0."]}, "notes": ["The DFT code calculated the crystal as relaxed in r²SCAN, with no atom moved and in its magnetic order, in PBE0, which has 25% exact exchange at every range, with the rest of exchange and correlation from PBE."], "structure": {"cell": {"a": 18.949, "b": 3.665, "c": 9.089, "beta": 105.32}, "sites": [["Tl", "2a", 0, 0, 0], ["Cr", "2d", 0, 0.5, 0.5], ["Cr", "4i", 0.1578, 0, 0.4743], ["Cr", "4i", 0.2044, 0, 0.8343], ["Se", "4i", 0.0761, 0, 0.6515], ["Se", "4i", 0.2619, 0, 0.3441], ["Se", "4i", 0.3299, 0, 0.0109], ["Se", "4i", 0.4164, 0, 0.6775]], "relaxed_in": "r²SCAN", "starting_structure": "a measured one from the Crystallography Open Database"}, "values": {"band_gap_by_PBE0_in_eV": 1.53}, "notes_on_the_results": {"notes": ["Band gap (PBE0): 1.53 eV, indirect, from the zone-boundary point k = (0, 0, 0.5) to a point near k = (0, 0.16, 0). Both edges belong to the majority spin. The least direct gap within one spin is 1.67 eV, at a point near k = (0, 0.16, 0). Spin–orbit coupling, which is left out, may narrow this gap. In our tests on 202 insulators with thallium, pooled over methods from PBE and r²SCAN to hybrids and G₀W₀, it took 0.15 eV off the gap in the median, and up to 1.0. r²SCAN's own gap is 0.42 eV, from the zone-boundary point k = (1, 0, −0.5) to a point near k = (1, 0.47, −0.5), and its least direct gap within one spin is 0.65 eV. Here k is in the reciprocal axes of the conventional cell.", "Moments in PBE0: Cr1 2.97 (2.89 before), Cr2 3.02 (2.94 before), Cr3 3.02 (2.94 before), Se3 0.18 (0.15 before) μB, with a net moment of 15.00 μB per formula unit."]}, "run_times": {"this_calculation": ["PBE0 single point (14 atoms, 36 k-points, spin-polarised): 53 s on 16 vCPUs (AMD EPYC).", "PBE0 single point with band energies (14 atoms, 36 k-points, bands at 10 k-points, spin-polarised): 98 s on 16 vCPUs (AMD EPYC).", "Together these used 40 vCPU-minutes."]}}